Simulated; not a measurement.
{"formula": "Nb4Pt5Ge5", "space_group": "I-4", "property": "band gap", "method": {"name": "HSE06, without phonons or spin–orbit coupling, but for the values that name the coupling", "program": "dft", "known_error": "In our tests on nine compounds of Pd, Pt or Ir without moments, none an oxide, fluoride or chloride, HSE06 missed the measured gap by 0.3 eV on average, either way."}, "notes": ["HSE06's band edges were sought on its k-mesh, at points where the ground state's bands lie at or near their edges, and where its own levels pointed to a narrower gap. So a place that symmetry doesn't fix is usually taken from those bands, and is only rough.", "The change that spin–orbit coupling makes to the gap is from HSE06 made self-consistent with it.", "Coordinates of k are in the reciprocal axes of the conventional cell."], "values": {"band_gap_eV": 1.4, "gap_type": "indirect", "valence_top_at": "near k = (0, 0, 0.55)", "conduction_bottom_at": "zone-boundary point k = (0.5, 0.5, 0)", "least_direct_gap_eV": 1.67, "least_direct_gap_at": "zone-boundary point k = (0.5, 0.5, 0)", "band_gap_with_spin_orbit_eV": 1.39, "least_direct_gap_with_spin_orbit_eV": 1.59}, "structure": {"cell": {"a": 9.469, "c": 6.031}, "sites": [["Nb", "8g", 0.0994, 0.2004, 0.2502], ["Pt", "2a", 0, 0, 0], ["Pt", "8g", 0.1053, 0.7104, 0.4859], ["Ge", "2c", 0, 0.5, 0.25], ["Ge", "8g", 0.0917, 0.2156, 0.7537]], "relaxed_in": "r²SCAN", "starting_structure": "a calculated one from the Open Quantum Materials Database"}, "ground_state": {"method": "r²SCAN", "program": "dft", "energy_above_hull_meV_per_atom": 2, "band_gap_eV": 0.99, "band_gap_with_spin_orbit_eV": 0.98, "magnetic_order": "none"}, "run_times": {"this_property": ["HSE06 single point with band energies, 2 runs (14 atoms): 35 s (3×3×3 k-mesh, bands at 2 k-points) and 41 s (81 k-points, bands at 6 k-points) on 16 vCPUs.", "HSE06+SOC single point with band energies (14 atoms, 3×3×3 k-mesh, bands at 2 k-points): 3.8 min on 32 vCPUs (Intel Xeon).", "Together these used 2.4 vCPU-hours."]}}